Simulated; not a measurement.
{"formula": "Na8As2Te", "space_group": "Immm", "property": "electric field gradients and quadrupole couplings", "method": {"name": "r²SCAN+rVV10", "program": "dft", "known_error": "In our tests on 74 crystals, 83 quadrupole couplings of various elements lay typically 10% from the measured ones, and within 25% four times in five, though small ones can be far off."}, "notes": ["The gradients are for atoms at rest. Vzz is the tensor's principal value of largest size. A coupling is the size of eQVzz/h, for the isotope's tabulated quadrupole moment Q (Stone, IAEA, INDC(NDS)-0833, 2021). A site's number counts its element's sites in the structure's order.", "Spin–orbit coupling is left out, which can move the gradients at and beside Te. In our tests it moved some heavy elements' by next to nothing, and Bi's in Bi₂Se₃ by over half.", "The remaining notes are on the crystal's structure and ground state.", "Without spin–orbit coupling, a narrow gap in r²SCAN+rVV10 of a compound of Sb, Te, Hg or Tl can be too wide as well as too narrow."], "caution": "Some of these results are doubtful; see the notes after them.", "structure": {"cell": {"a": 4.916, "b": 7.331, "c": 14.881}, "sites": [["Na", "4g", 0, 0.2998, 0], ["Na", "4i", 0, 0, 0.1706], ["Na", "8l", 0, 0.2241, 0.3378], ["As", "4j", 0.5, 0, 0.3199], ["Te", "2b", 0, 0.5, 0.5]], "relaxed_in": "r²SCAN+rVV10", "starting_structure": "a calculated one from the Alexandria database"}, "values": {"sites": {"Na1": {"Vzz_1e21_V_per_m2": -1.19, "asymmetry": 0.23, "isotope": "23Na", "quadrupole_coupling_size_MHz": 2.99, "highest_NQR_line_MHz": 1.51}, "Na2": {"Vzz_1e21_V_per_m2": -0.38, "asymmetry": 0.83, "isotope": "23Na", "quadrupole_coupling_size_MHz": 0.951, "highest_NQR_line_MHz": 0.528}, "Na3": {"Vzz_1e21_V_per_m2": 0.7, "asymmetry": 0.67, "isotope": "23Na", "quadrupole_coupling_size_MHz": 1.77, "highest_NQR_line_MHz": 0.948}, "As": {"Vzz_1e21_V_per_m2": -3.71, "asymmetry": 0.4, "Vzz_axis": "along a", "isotope": "75As", "quadrupole_coupling_size_MHz": 27.9, "highest_NQR_line_MHz": 14.3}, "Te": {"Vzz_1e21_V_per_m2": 5.84, "asymmetry": 0.05}}}, "ground_state": {"method": "r²SCAN+rVV10", "program": "dft", "energy_above_hull_meV_per_atom": 19, "magnetic_order": "none"}, "notes_on_the_results": {"notes": ["By Löwdin's projections, As's p orbital along the axis of Vzz holds 1.62 electrons, and the two across it 1.59 each on average. These counts move charge from anions to cations, so they compare only between sites with like neighbours, and to about 0.03 electron. In our tests an imbalance of under 0.2 electron followed the gradient poorly.", "Where the asymmetry is near 1, Vzz's sign and axis say little."]}, "run_times": {"this_property": ["r²SCAN+rVV10 single point with electric field gradients (11 atoms, 135 k-points): 25 s on 4 vCPUs (Intel Xeon).", "r²SCAN+rVV10 single point (11 atoms, 135 k-points): 28 s on 4 vCPUs (Intel Xeon).", "Together these used 3.5 vCPU-minutes."]}}